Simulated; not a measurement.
{"formula": "MgPd5Cu4", "space_group": "P4/mmm", "property": "optical response and colour of a metal", "method": {"name": "r²SCAN", "program": "dft", "known_error": "In our tests on 21 metals, its reflectance near 633 nm missed the measured one by 4 percentage points in the median, but by 19 to 28 in copper, TiN and AuAl₂, and in an earlier test by 38 in VN."}, "notes": ["The spectrum is that of independent particles, without local fields or spin–orbit coupling. The free electrons' damping isn't calculated, but taken as 0.1 eV. The transitions between bands are smeared by 0.1 eV, and their lifetimes, which would smooth peaks and dips, are left out.", "A reflectance is a flat surface's at normal incidence, and the colour is that of its mirror reflection in daylight. They and ε are means over polarisations. The film is free-standing and has that mean ε, and the sunlight is AM1.5G. The sphere is far smaller than the wavelength, and a value for a range is a mean over photon energy.", "r²SCAN puts the filled d bands of Cu too high, so any transitions from them begin too low, in a true metal by some tenths of an eV.", "The lowest plasmon is taken as the first energy at which ε₁ rises through zero with an ε₂ under 2, or under 5 if that zero is sharp."], "values": {"unscreened_plasma_energy_of_free_electrons_eV": 5.55, "least_unscreened_plasma_energy_over_polarisations_eV": 5.15, "polarisation_of_plasmon_and_onset": "across c", "lowest_plasmon_eV": null, "interband_onset_eV": null, "reflectance_percent": {"450 nm": 56, "550 nm": 61, "633 nm": 64, "650 nm": 64}, "permittivity_at_633_nm": {"ε1": -9.2, "ε2": 19}, "interband_ε2": {"0.5 eV": 23, "0.75 eV": 20, "1 eV": 26, "1.25 eV": 32, "1.5 eV": 31, "2 eV": 18, "3 eV": 9.5, "5 eV": 5.7}, "plasmonic_quality_−ε1/ε2_at_633_nm": 0.48, "colour_CIELAB": {"L*": 82, "a*": 0, "b*": 5, "C*": 5}, "sunlight_absorbed_by_an_opaque_piece_percent": 36, "daylight_through_a_10_nm_film_percent": 26, "width_of_hyperbolic_range_eV": 0.0, "absorption_of_a_small_sphere_in_water_um2_per_um3": {"400 to 700 nm": 20, "700 to 1350 nm": 4.7}, "mean_interband_ε2_from_800_to_2500_nm": 26}, "structure": {"cell": {"a": 3.032, "c": 14.838}, "sites": [["Mg", "1a", 0, 0, 0], ["Pd", "1d", 0.5, 0.5, 0.5], ["Pd", "2h", 0.5, 0.5, 0.1083], ["Pd", "2h", 0.5, 0.5, 0.3043], ["Cu", "2g", 0, 0, 0.2084], ["Cu", "2g", 0, 0, 0.4025]], "relaxed_in": "r²SCAN", "starting_structure": "a calculated one from the Alexandria database"}, "ground_state": {"method": "r²SCAN", "program": "dft", "energy_above_hull_meV_per_atom": 16, "magnetic_order": "none"}, "notes_on_the_results": {"notes": ["The free electrons' plasma energy is 5.55 eV (5.7 across c and 5.2 along c). The plasmon is given for light polarised across c, where the crystal conducts best. That polarisation's ε₁ first rises through zero at 7.08 eV, but with an ε₂ of 2.5 that is too damped to count as a plasmon. With such a loss a zero counts only if its width is under a fifth of its energy, and this one's width is 3.41 eV. That polarisation has no plasmon up to 24 eV.", "Up to 8 eV, the mean ε₂ of the transitions between bands has a local peak of 32 at 1.3 eV. For light polarised across c, the ε₂ of the transitions between bands is already over 1 at 0.3 eV, the lowest energy that is looked at, so no onset is given.", "The absorption of a small sphere of it in water has no strong, clear peak between 0.5 and 5 eV, but rises to 78 μm² per μm³ by 5 eV. The sphere's plasmon needs ε₁ near −3.5 and a small ε₂.", "From 1.08 eV to 1.27 eV, ε₁ is negative for one polarisation and positive for another, and that is the widest of several such stretches. But to count as hyperbolic it has to be larger in size than ε₂ in both, and no such range is 0.05 eV wide. Within that stretch it comes nearest at 1.16 eV, where ε is −4.4 + 33i across c and 2.9 + 32i along c."]}, "run_times": {"this_property": ["r²SCAN single point with independent-particle optics (10 atoms, 392 k-points, 158 bands, k·p interpolation between the k-points): 3.2 min on 4 vCPUs (AMD EPYC)."]}}